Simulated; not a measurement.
{"series": "W through openings in monolayer 1T-TiS₂", "what_changes": "the opening", "about": "These values are gathered from the members' own records, and the series may have further members that aren't given here. A pair of members is compared in the methods that have both. The methods disagree on it if two put it in opposite orders, each by more than any stated margin, and it's otherwise too close to tell if one is within that margin. Signs are counted likewise. A percentage is null where the mean size is within the margin. Agreement between methods doesn't show that they're right.", "quantities": [{"quantity": "the barrier for one neutral atom to pass through, from where it lands on the upper face (0 where it falls into the opening; a low one can hide a deep trap, as it leaves out the energy to get away), in eV", "methods_and_checks": ["Plane-wave PAW DFT in our DFT code, on a neutral, free-standing sheet. r²SCAN+rVV10 (in TaS₂ and NbS₂, rev-vdW-DF2) relaxed the minima and paths, which the learned potential PET-MAD-S 1.6 proposed, and the other functionals are single points at its structures. The barriers are unchecked, as we found no measured one for a metal's passage through a known opening. Against related measurements, mostly on supported sheets or bulk crystals, r²SCAN+rVV10 missed two of our marks. Taking a top under the free atom's energy plus 0.3 eV as passable, it gave 4 of 5 reported outcomes (3 of them inferred with DFT's help), but not the only one that was blocked, Au at bilayer silica. For K on graphene it gave a binding 46% (0.46 eV) stronger, and a height just over 7% lower, than those on graphite, against marks of 25% and 7%. It met our marks on 6 bond lengths in graphene's holes (1.2% off on average; 4 are EXAFS fits of N-doped carbon powders) and on adatoms' sites and magnetism (5 of 6 right, but not Co's site). The search can miss a lower path or minimum. A second one, with other random starts and twice the effort, moved 5 of 58 random cases' barriers by over 0.1 eV: one down by 0.4 eV (53%), and four up by 8 to 14%. Another learned potential led DFT to a barrier over 0.1 eV lower in 2 of 27 (by 4 to 5%), and to such a deeper minimum in 1 of 28 (by 7% of its binding). Cells about twice as large moved 10 barriers by 0.05 eV on average (1.5% of their mean, but 45% of the smallest), and their binding energies by up to 7%, though the cases that depend most on the k-mesh weren't among them. In 4 cases VASP, on the same structures, differed by up to 0.02 eV in the barrier (at most 8%) and up to 0.13 eV in the binding energy (29% of that one)."], "members": [{"member": "no defect", "note": "A trap lies on the path, out of which the atom has to climb about 1.0 eV in r²SCAN+rVV10, more than the barrier from above. In r²SCAN+rVV10 the cell's moment is 0 μB at the upper landing and 2 at the top, so the barrier assumes that the spin changes freely on the way.", "r²SCAN+rVV10": 0.77, "HSE06+rVV10": 0.72, "rev-vdW-DF2": 0.65, "RPBE": 0.6}, {"member": "one S vacancy in the upper face", "note": "A trap lies on the path, out of which the atom has to climb about 1.6 eV in r²SCAN+rVV10, more than the barrier from above. In r²SCAN+rVV10 the cell's moment is 2 μB at the upper landing and 4 at the top, so the barrier assumes that the spin changes freely on the way. Another proposed path gave no reliable top, and could be lower.", "r²SCAN+rVV10": 0.6, "HSE06+rVV10": 0.42, "rev-vdW-DF2": 0.64, "RPBE": 0.8}, {"member": "two S vacancies, one in each face and as close as they can be", "note": "A trap lies on the path, out of which the atom has to climb about 1.9 eV in r²SCAN+rVV10, more than the barrier from above. In r²SCAN+rVV10 the cell's moment is 0 μB at the upper landing and 4 at the top, so the barrier assumes that the spin changes freely on the way. ", "r²SCAN+rVV10": 1.13, "HSE06+rVV10": 0.98, "rev-vdW-DF2": 1.11, "RPBE": 1.24}], "agreement": {"margin": 0.1, "all methods": {"on_each_member's_sign": {"agree": 3, "disagree": 0}, "on_each_pair's_order": {"agree": 2, "disagree": 1}}, "HSE06+rVV10 against r²SCAN+rVV10": {"on_each_member's_sign": {"agree": 3, "disagree": 0}, "on_each_pair's_order": {"agree": 3, "disagree": 0}, "mean_difference": -0.127, "mean_absolute_difference_as_percent_of_the_mean_size": 15.2, "mean_absolute_difference_in_changes_between_members_as_percent_of_their_mean_size": 24.5}, "rev-vdW-DF2 against r²SCAN+rVV10": {"on_each_member's_sign": {"agree": 3, "disagree": 0}, "on_each_pair's_order": {"agree": 2, "disagree": 0, "too_close_to_tell": 1}, "mean_difference": -0.0333, "mean_absolute_difference_as_percent_of_the_mean_size": 7.2, "mean_absolute_difference_in_changes_between_members_as_percent_of_their_mean_size": 30.2}, "RPBE against r²SCAN+rVV10": {"on_each_member's_sign": {"agree": 3, "disagree": 0}, "on_each_pair's_order": {"agree": 2, "disagree": 1}, "mean_difference": 0.0467, "mean_absolute_difference_as_percent_of_the_mean_size": 19.2, "mean_absolute_difference_in_changes_between_members_as_percent_of_their_mean_size": 69.8}}}, {"quantity": "the atom's binding energy in the deepest minimum that was found at the opening with the sheet's atoms in their places, from the free atom (positive where it binds), in eV", "methods_and_checks": ["Plane-wave PAW DFT in our DFT code, on a neutral, free-standing sheet. r²SCAN+rVV10 (in TaS₂ and NbS₂, rev-vdW-DF2) relaxed the minima and paths, which the learned potential PET-MAD-S 1.6 proposed, and the other functionals are single points at its structures. The barriers are unchecked, as we found no measured one for a metal's passage through a known opening. Against related measurements, mostly on supported sheets or bulk crystals, r²SCAN+rVV10 missed two of our marks. Taking a top under the free atom's energy plus 0.3 eV as passable, it gave 4 of 5 reported outcomes (3 of them inferred with DFT's help), but not the only one that was blocked, Au at bilayer silica. For K on graphene it gave a binding 46% (0.46 eV) stronger, and a height just over 7% lower, than those on graphite, against marks of 25% and 7%. It met our marks on 6 bond lengths in graphene's holes (1.2% off on average; 4 are EXAFS fits of N-doped carbon powders) and on adatoms' sites and magnetism (5 of 6 right, but not Co's site). The search can miss a lower path or minimum. A second one, with other random starts and twice the effort, moved 5 of 58 random cases' barriers by over 0.1 eV: one down by 0.4 eV (53%), and four up by 8 to 14%. Another learned potential led DFT to a barrier over 0.1 eV lower in 2 of 27 (by 4 to 5%), and to such a deeper minimum in 1 of 28 (by 7% of its binding). Cells about twice as large moved 10 barriers by 0.05 eV on average (1.5% of their mean, but 45% of the smallest), and their binding energies by up to 7%, though the cases that depend most on the k-mesh weren't among them. In 4 cases VASP, on the same structures, differed by up to 0.02 eV in the barrier (at most 8%) and up to 0.13 eV in the binding energy (29% of that one)."], "members": [{"member": "no defect", "note": "In r²SCAN+rVV10 a minimum with an atom of the sheet out of its place lies 0.22 eV deeper.", "HSE06+rVV10": 5.28, "rev-vdW-DF2": 6.13, "RPBE": 5.06}, {"member": "one S vacancy in the upper face", "note": "In its deepest minimum the guest has taken the site of one Ti, which it has pushed 2.2 Å away. That minimum still counts, as that atom keeps at least half of its bonds. Another proposed path gave no reliable top, and could be lower.", "r²SCAN+rVV10": 6.24, "HSE06+rVV10": 6.15, "rev-vdW-DF2": 7.11, "RPBE": 6.03}, {"member": "two S vacancies, one in each face and as close as they can be", "note": "In r²SCAN+rVV10 a minimum with an atom of the sheet out of its place lies 0.4 eV deeper. In its deepest minimum the guest has opened a bond of the sheet, and pushed one S 1.7 Å from its site. That minimum still counts, as each atom keeps at least half of its bonds. ", "r²SCAN+rVV10": 5.65, "HSE06+rVV10": 5.54, "rev-vdW-DF2": 6.38, "RPBE": 5.44}]}]}